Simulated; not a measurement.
{"formula": "Ag3Mg(AsO4)2", "space_group": "P1", "property": "electric field gradients and quadrupole couplings", "method": {"name": "r²SCAN", "program": "dft", "known_error": "In our tests on 74 crystals, none a known magnet or with a U, 83 quadrupole couplings lay typically 10% from the measured ones, but small ones can be far off, and in four salts with nearly degenerate d orbitals Fe's Mössbauer splittings were mostly 1.6 to 3 times too large."}, "notes": ["The gradients are for atoms at rest. Vzz is the tensor's principal value of largest size. A coupling is the size of eQVzz/h, for the isotope's tabulated quadrupole moment Q (Stone, IAEA, INDC(NDS)-0833, 2021). A site's number counts its element's sites in the structure's order.", "The gradients are those of the magnetic state, whose order, uneven filling of the orbitals or slight distortion can give a site a gradient or an asymmetry that the structure's symmetry forbids. Where it makes a site's atoms differ, the largest is given. An NQR line leaves out the hyperfine field of that order, which would split it.", "The remaining notes are on the crystal's structure and ground state.", "r²SCAN can choose the wrong magnetic order, or give one to a crystal that really has none."], "caution": "Some of these results are doubtful; see the notes after them.", "structure": {"cell": {"a": 5.633, "b": 5.649, "c": 6.537, "alpha": 88.43, "beta": 86.71, "gamma": 90.24}, "sites": [["Ag", "1a", 0, 0, 0], ["Ag", "1a", 0.2817, 0.2473, 0.544], ["Ag", "1a", 0.5424, 0.745, 0.81], ["Mg", "1a", 0.4688, 0.728, 0.317], ["As", "1a", -0.0038, 0.7974, 0.505], ["As", "1a", 0.5211, 0.2515, 0.0442], ["O", "1a", 0.147, 0.93, 0.292], ["O", "1a", 0.2422, 0.6538, 0.5843], ["O", "1a", 0.3397, 0.1239, 0.8721], ["O", "1a", 0.364, 0.4156, 0.2152], ["O", "1a", 0.639, 1.0033, 0.1591], ["O", "1a", 0.7337, 0.4165, 0.9244], ["O", "1a", 0.7664, 0.6322, 0.4446], ["O", "1a", 0.9035, 1.0019, 0.6764]], "relaxed_in": "r²SCAN", "starting_structure": "a calculated one from the Materials Project"}, "values": {"sites": {"Ag1": {"Vzz_1e21_V_per_m2": 2.95, "asymmetry": 0.55}, "Ag2": {"Vzz_1e21_V_per_m2": 8.48, "asymmetry": 0.93}, "Ag3": {"Vzz_1e21_V_per_m2": 8.28, "asymmetry": 0.95}, "Mg": {"Vzz_1e21_V_per_m2": 1.7, "asymmetry": 0.29, "isotope": "25Mg", "quadrupole_coupling_size_MHz": 8.18, "highest_NQR_line_MHz": 2.42}, "As1": {"Vzz_1e21_V_per_m2": 8.02, "asymmetry": 0.54, "Vzz_axis": "at 78° to its shortest bond (to O)", "isotope": "75As", "quadrupole_coupling_size_MHz": 60.3, "highest_NQR_line_MHz": 31.6}, "As2": {"Vzz_1e21_V_per_m2": 6.77, "asymmetry": 0.8, "Vzz_axis": "at 88° to its shortest bond (to O)", "isotope": "75As", "quadrupole_coupling_size_MHz": 50.9, "highest_NQR_line_MHz": 28.0}, "O1": {"Vzz_1e21_V_per_m2": 10.8, "asymmetry": 0.68, "isotope": "17O", "quadrupole_coupling_size_MHz": 6.7, "highest_NQR_line_MHz": 1.87}, "O2": {"Vzz_1e21_V_per_m2": 12.3, "asymmetry": 0.23, "isotope": "17O", "quadrupole_coupling_size_MHz": 7.62, "highest_NQR_line_MHz": 2.26}, "O3": {"Vzz_1e21_V_per_m2": 10.3, "asymmetry": 0.82, "isotope": "17O", "quadrupole_coupling_size_MHz": 6.37, "highest_NQR_line_MHz": 1.74}, "O4": {"Vzz_1e21_V_per_m2": 12.3, "asymmetry": 0.34, "isotope": "17O", "quadrupole_coupling_size_MHz": 7.64, "highest_NQR_line_MHz": 2.24}, "O5": {"Vzz_1e21_V_per_m2": 10.6, "asymmetry": 0.77, "isotope": "17O", "quadrupole_coupling_size_MHz": 6.54, "highest_NQR_line_MHz": 1.8}, "O6": {"Vzz_1e21_V_per_m2": 12.4, "asymmetry": 0.58, "isotope": "17O", "quadrupole_coupling_size_MHz": 7.67, "highest_NQR_line_MHz": 2.18}, "O7": {"Vzz_1e21_V_per_m2": 13.4, "asymmetry": 0.06, "isotope": "17O", "quadrupole_coupling_size_MHz": 8.3, "highest_NQR_line_MHz": 2.49}, "O8": {"Vzz_1e21_V_per_m2": 12.0, "asymmetry": 0.28, "isotope": "17O", "quadrupole_coupling_size_MHz": 7.45, "highest_NQR_line_MHz": 2.2}}}, "ground_state": {"method": "r²SCAN", "program": "dft", "energy_above_hull_meV_per_atom": 112, "magnetic_order": "ferromagnetic", "kind_of_order_is_decided_in_this_method": false}, "notes_on_the_results": {"notes": ["By Löwdin's projections, As1's p orbital along the axis of Vzz holds 0.67 electrons, and the two across it 0.68 each on average; As2's p orbital along the axis of Vzz holds 0.69 electrons, and the two across it 0.67 each on average. These counts move charge from anions to cations, so they compare only between sites with like neighbours, and to about 0.03 electron. In our tests an imbalance of under 0.2 electron followed the gradient poorly.", "Where the asymmetry is near 1, Vzz's sign and axis say little.", "The remaining notes are on the crystal's structure and ground state.", "The crystal's relaxation moved far from the starting structure.", "Learned potentials relaxed some other structures of this formula and put them higher, and DFT didn't calculate them, so one may still be lower.", "The magnetic order is undecided, since the lowest states are too close to rank with confidence.", "The gap depends on the order: in r²SCAN and on the same k-points, another state, with opposed spins and no net moment, has a gap that is 0.08 eV wider.", "Without a U, the gap in r²SCAN of a compound with moments on an open d shell can be several times too narrow."]}, "run_times": {"this_property": ["r²SCAN single point with electric field gradients (14 atoms, 192 k-points, spin-polarised): 51 s on 16 vCPUs (AMD EPYC).", "r²SCAN single point (14 atoms, 192 k-points, spin-polarised): 63 s on 16 vCPUs (AMD EPYC).", "Together these used 30 vCPU-minutes."]}}